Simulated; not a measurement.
{"formula": "LiAgIn2Te4", "space_group": "I-42m", "property": "effective masses", "method": {"name": "r²SCAN+rVV10 without spin–orbit coupling or phonons, as the bare bands' conductivity masses, averaged over each edge's carriers at 300 K", "program": "The DFT code and BoltzTraP2 26.3.1", "known_error": "In our tests against HSE06 with spin–orbit coupling, r²SCAN's mean masses were 8% off for the electrons of 12 semiconductors and 13% off for the holes of nine, which were mostly too light."}, "notes": ["A carrier's mass is the harmonic mean over directions.", "The distance to the next band is the least at one k-point, among the states within 0.1 eV of the edge.", "Spin–orbit coupling on its heavy atoms can change the masses markedly.", "Spin–orbit coupling splits a degenerate valence top, and can make the holes' density-of-states mass lighter.", "The remaining notes are on the crystal's structure and ground state.", "r²SCAN+rVV10 puts Cu's and Ag's filled d levels too high, so such a compound's gap is typically 0.6 to 1.1 eV too narrow, and can close.", "With spin–orbit coupling a gap in r²SCAN+rVV10 is usually too narrow, so it needn't be nearer the real one than the gap without."], "caution": "The crystal's structure or ground state is in some doubt; see the notes after the results.", "structure": {"cell": {"a": 6.335, "c": 13.081}, "sites": [["Li", "2a", 0, 0, 0], ["Ag", "2b", 0, 0, 0.5], ["In", "4d", 0, 0.5, 0.25], ["Te", "8i", 0.2454, 0.2454, 0.1205]], "relaxed_in": "r²SCAN+rVV10", "starting_structure": "a calculated one from the Alexandria database"}, "values": {"electron_mass_mₑ": 0.14, "electron_masses_by_direction_mₑ": {"in the ab plane": 0.14, "along c": 0.16}, "electron_density_of_states_mass_mₑ": 0.14, "effective_density_of_conduction_states_at_300_K_per_cm3": 1.3e+18, "conduction_bottom_at": "Γ", "distance_to_the_next_conduction_band_eV": 1.39, "hole_mass_mₑ": 0.55, "hole_masses_by_direction_mₑ": {"in the ab plane": 0.5, "along c": 0.67}, "hole_density_of_states_mass_mₑ": 1.4, "effective_density_of_valence_states_at_300_K_per_cm3": 4e+19, "valence_top_at": "Γ", "distance_to_the_next_valence_band_eV": 0.0}, "ground_state": {"method": "r²SCAN+rVV10", "program": "dft", "energy_above_hull_meV_per_atom": 8, "magnetic_order": "none"}, "notes_on_the_results": {"notes": ["Two bands meet at the valence top, to within 5 meV.", "The remaining notes are on the crystal's structure and ground state.", "Another structure of this formula, one from OQMD in space group I-4, lies 7 meV per atom below the crystal."]}, "run_times": {"this_property": ["r²SCAN+rVV10 single point with band energies (8 atoms, 5×5×5 k-mesh, bands at 27 k-points): 23 s on 4 vCPUs (Intel Xeon).", "r²SCAN+rVV10 single point with band energies, 5 runs (8 atoms, 5×5×5 k-mesh): from 21 s (bands at 253 k-points) to 33 s (bands at 254 k-points) on 16 vCPUs (Intel Xeon), summing to 2.1 min.", "BoltzTraP2, band interpolation and Boltzmann transport (8 atoms, 4 bands, 629 irreducible k-points): 14 s on 4 vCPUs (AMD EPYC).", "Together these used 36 vCPU-minutes."]}}